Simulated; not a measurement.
{"formula": "LaTiS3", "space_group": "Pnma", "property": "magnetic ground state among collinear orders", "method": {"name": "r²SCAN", "program": "dft", "known_error": "On insulators without a U in our tests, it told rightly whether a magnet has a net moment or is an antiferromagnet in 124 of 135, missed measured ordered moments by 0.4 μB on average, and gave an order to 9 of 22 that really have none. Its competing phases and elements may have used any of our builds. Put on one zero, their energies agreed within 0.13 meV per atom in nine of ten, but about one magnetic run in fifty ended in another state."}, "notes": ["The moments are spins alone, and a site's is that within a sphere whose radius is about 0.4 of its atom's shortest bond."], "caution": "Some of these results are doubtful; see the notes after them.", "values": {"magnetic_order": "antiferromagnetic", "kind_of_order_is_decided_in_this_method": true, "net_moment_μB_per_formula_unit": 0.0, "site_moments_μB": {"Ti": [0.68, -0.68, 0.6, -0.6]}, "list_of_orders": [{"order": "parallel spins", "energy_meV_per_magnetic_atom": 0}, {"order": "spins opposed in none of the Ti–Ti pairs at 3.27 Å, none at 3.80 Å, all at 6.15 Å and half at 6.67 Å", "energy_meV_per_magnetic_atom": 0.9}, {"order": "spins opposed in none of the Ti–Ti pairs at 3.27 Å, none at 3.80 Å, none at 6.15 Å and all at 6.67 Å", "energy_meV_per_magnetic_atom": 1.3}, {"order": "the ground state's order (spins opposed in 1/4 of the Ti–Ti pairs at 3.27 Å, half at 3.80 Å, 3/4 at 6.15 Å and half at 6.67 Å)", "energy_meV_per_magnetic_atom": 9.1}, {"order": "spins opposed in all of the Ti–Ti pairs at 3.27 Å, none at 3.80 Å, all at 6.15 Å and all at 6.67 Å (0.4 μB on Ti)", "energy_meV_per_magnetic_atom": 48}]}, "structure": {"cell": {"a": 7.988, "b": 3.814, "c": 13.363}, "sites": [["La", "4c", 0.0811, 0.25, 0.1703], ["Ti", "4c", 0.3533, 0.25, 0.9495], ["S", "4c", 0.2014, 0.25, 0.789], ["S", "4c", 0.3347, 0.25, 0.5076], ["S", "4c", 0.4742, 0.25, 0.1131]], "relaxed_in": "r²SCAN", "starting_structure": "a calculated one from the Materials Project"}, "ground_state": {"method": "r²SCAN", "program": "dft", "energy_above_hull_meV_per_atom": 15}, "notes_on_the_results": {"notes": ["By their coarse meshes of k-points, the list's energies can be several meV off.", "Spins are opposed in 1/4 of the Ti–Ti pairs at 3.31 Å and in half at 3.81 Å. The spins form (210) layers 2.8 Å apart, two up and two down.", "This is the lowest state found from 13 collinear starts. The list's distances and energies, per Ti, are from rougher runs with fewer k-points, on the structure relaxed from parallel spins. With the two compared states relaxed and with the full k-points, this state lies 12.8 meV per Ti below parallel spins. The list leaves out further states, from +26 up.", "In its magnetic order, a distortion shifts atoms by up to 0.10 Å, which is averaged out in the structure that is given. Before that averaging, half of Ti has 6 S at 2.39 to 2.58 Å and half has 6 S at 2.39 to 2.58 Å.", "Calculated moments can open a gap as narrow as this crystal's in one that is really a metal, as r²SCAN's do in TaSe₂, though a real gap may also be wider."]}}